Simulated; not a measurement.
{"material": "amorphous Sb₂₇Ge₈Se₅₇Te₈", "family": "infrared chalcogenide glasses", "design": {"base": "Se", "second": "Te", "second_percent": 8, "third": "Ge", "third_percent": 8, "fourth": "Sb", "fourth_percent": 27}, "nominal_atomic_percent": {"Ge": 8.0, "Sb": 27.0, "Se": 57.0, "Te": 8.0}, "method": "One cell of this glass, which learned potentials quenched from the melt and DFT then relaxed. One cell's values scatter about the glass's. The melts were cooled under a load, which was chosen to bring six trial glasses near their measured densities. So fast a quench leaves more disorder than a real glass has, and the composition may really crystallise or unmix. VASP then calculated the cells in r²SCAN+rVV10 at one k-point, without spin. A learned potential proposes how the ions follow a strain or a field, and directions in which it slides are pinned. That can leave one cell's modulus a fifth too high. The moduli are Voigt's averages, an upper bound. Neighbours are counted within 0.4 Å of the sum of their covalent radii but not across four-membered rings, and their means are over the atoms. The mean bond length averages each kind of bond's median. The formation energy is from the elements' crystals and molecules, with no correction. The electrons' responses are plain r²SCAN's. The spectrum is of independent electrons on a finer mesh, with the empty bands raised by HSE06's shift. Tauc's line is fitted where α is 100,000 to 400,000 per cm. The index is at 1550 nm, from that spectrum alone. The index leaves out the defects' absorption, below the Tauc gap or under 0.25 eV in r²SCAN. A nearly gapless cell's index can be a fifth from the others'.", "check_against_measurements": {"summary": "Against measurements on chalcogenide films and glasses, this method's mean error, and its root-mean-square error in a change, were: density 3% low and 4% (32 cases, and 1 with no value); Young's modulus 14% low and 20% (32 cases); index 7% high and 11% (18 cases); dielectric constant κ 4% high and 24% (8 cases, and 2 with no value); Tauc gap 22% low and 29% (27 cases). Over amorphous materials of all sorts, they were 1% high and 2% for 50 bond lengths, and 1% high and 13% for 53 coordination numbers. Between like materials the Tauc gap did no better than predicting no change. There were too few cases to judge dielectric constant κ. No formation energy or thermal conductivity was compared.", "properties": {"density": {"bar": "met", "least_change_taken_as_resolved": "10%"}, "Young's modulus": {"bar": "missed, with an error in a change of 20%, against a bar of 13% and 44% for predicting no change", "least_change_taken_as_resolved": "22%"}, "refractive index": {"bar": "missed, with an error in a change of 11%, against a bar of 3.5% and 22% for predicting no change", "least_change_taken_as_resolved": "13%"}, "mean bond length": {"bar": "missed, with an error in a change of 2.7% among films, against a bar of 2% and 22% for predicting no change", "least_change_taken_as_resolved": "4%"}, "mean coordination number": {"bar": "missed, with an error in a change of 13% (15% among films), against a bar of 10% and 69% for predicting no change", "least_change_taken_as_resolved": "17%"}}, "failed": {"Tauc gap, between like materials": "an error in a change of 29%, against a bar of 9% and 24% for predicting no change"}}, "atoms_in_the_cell": {"Ge": 8, "Sb": 26, "Se": 56, "Te": 8}, "density_g_per_cm3": 4.932, "youngs_modulus_gpa": 16.197, "mean_coordination": 2.449, "mean_bond_length_angstrom": 2.587, "formation_energy_ev_per_atom": -0.156, "static_dielectric_constant": 19.349, "refractive_index": 3.158, "tauc_gap_ev": 1.264, "bulk_modulus_gpa": 13.294, "shear_modulus_gpa": 6.244, "electronic_dielectric_constant": 9.313, "hse06_gap_between_levels_at_gamma_ev": 1.186, "failures": [], "structure_from_the_learned_potential": {"cubic_cell_side_angstrom": 14.453, "positions_angstrom": {"Ge": [[6.686, 1.011, 3.956], [0.345, 8.638, 7.394], [3.883, 8.082, 11.423], [13.721, 3.715, 12.786], [4.008, 11.546, 2.255], [10.322, 9.712, 9.199], [3.266, 13.858, 4.694], [5.881, 4.453, 2.357]], "Sb": [[2.926, 3.945, 13.934], [10.129, 7.838, 1.698], [7.951, 11.57, 7.593], [9.671, 5.722, 9.365], [5.063, 2.424, 9.029], [1.747, 10.276, 4.657], [2.085, 0.735, 7.81], [7.521, 4.358, 6.882], [0.427, 0.98, 14.298], [9.818, 8.12, 5.516], [2.875, 11.212, 9.44], [10.806, 14.265, 7.699], [13.005, 5.412, 1.419], [12.479, 10.7, 14.238], [2.668, 5.116, 4.03], [10.069, 13.702, 2.86], [3.314, 5.953, 8.954], [11.527, 6.556, 12.372], [7.707, 10.45, 3.084], [1.44, 11.48, 14.16], [6.78, 3.742, 12.905], [13.372, 6.609, 4.97], [10.538, 13.29, 11.559], [5.851, 9.553, 14.201], [9.998, 2.594, 4.911], [13.595, 11.833, 9.024]], "Se": [[4.437, 10.521, 4.314], [11.665, 0.711, 4.282], [5.649, 13.415, 4.667], [8.983, 6.458, 11.739], [10.668, 2.482, 7.487], [11.655, 10.939, 10.837], [3.86, 5.585, 1.639], [1.068, 12.927, 10.359], [2.602, 8.891, 6.669], [7.953, 6.83, 7.843], [11.502, 7.682, 9.124], [0.104, 9.714, 12.92], [14.045, 11.663, 1.609], [9.932, 6.124, 3.649], [0.01, 6.288, 7.321], [2.883, 1.584, 5.483], [14.026, 0.559, 6.93], [8.439, 1.268, 2.325], [8.596, 1.813, 12.701], [12.621, 2.292, 14.336], [6.004, 12.094, 1.215], [12.151, 0.116, 9.949], [2.911, 9.791, 1.062], [1.877, 12.525, 6.151], [7.84, 1.458, 5.957], [7.631, 4.55, 0.836], [4.116, 4.163, 10.685], [10.792, 5.192, 0.027], [9.367, 11.2, 0.767], [8.593, 13.772, 8.944], [1.881, 6.887, 11.039], [6.858, 8.242, 1.7], [1.055, 2.28, 12.074], [3.637, 10.449, 11.839], [4.96, 2.375, 3.057], [12.389, 4.45, 10.988], [0.115, 5.711, 13.803], [8.026, 9.858, 9.685], [12.782, 7.974, 1.719], [13.503, 9.697, 5.793], [4.878, 2.184, 13.81], [1.734, 2.627, 1.377], [4.958, 4.219, 7.023], [1.573, 3.235, 8.392], [7.404, 9.013, 5.455], [12.396, 13.223, 13.384], [5.149, 7.103, 13.138], [8.694, 12.7, 4.74], [1.02, 7.024, 3.416], [10.377, 9.791, 3.492], [10.452, 10.879, 7.122], [0.16, 9.449, 9.599], [6.688, 5.804, 4.15], [2.542, 13.439, 2.455], [4.741, 13.054, 9.082], [5.023, 7.885, 9.36]], "Te": [[13.516, 3.72, 4.691], [7.564, 14.353, 14.045], [4.552, 6.983, 5.022], [6.769, 12.692, 12.007], [13.575, 3.038, 7.448], [7.806, 3.015, 9.44], [8.528, 10.409, 12.982], [4.594, 0.099, 11.195]]}}, "structure_relaxed_by_dft": {"cubic_cell_side_angstrom": 14.571, "positions_angstrom": {"Ge": [[6.696, 1.045, 4.053], [0.371, 8.732, 7.459], [3.93, 8.142, 11.484], [13.857, 3.819, 12.913], [4.082, 11.719, 2.277], [10.443, 9.736, 9.339], [3.313, 14.028, 4.779], [5.911, 4.462, 2.402]], "Sb": [[2.961, 3.944, 14.055], [10.179, 7.897, 1.738], [8.002, 11.56, 7.732], [9.79, 5.74, 9.504], [5.332, 2.357, 8.973], [1.879, 10.434, 4.714], [2.005, 0.786, 7.92], [7.771, 4.417, 6.899], [0.411, 1.033, 14.402], [9.843, 8.081, 5.585], [2.794, 11.279, 9.525], [10.869, 14.298, 7.628], [13.172, 5.507, 1.457], [12.474, 10.876, 14.325], [2.657, 5.126, 3.987], [10.031, 13.62, 3.018], [3.499, 5.945, 8.937], [11.618, 6.637, 12.52], [7.74, 10.5, 3.19], [1.342, 11.669, 14.406], [6.712, 3.776, 13.044], [13.548, 6.822, 4.956], [10.568, 13.346, 11.556], [5.989, 9.738, 14.274], [10.184, 2.521, 4.751], [13.655, 11.935, 9.108]], "Se": [[4.509, 10.672, 4.354], [11.813, 0.605, 4.095], [5.693, 13.584, 4.84], [9.084, 6.44, 11.894], [10.793, 2.391, 7.352], [11.797, 11.031, 10.934], [3.903, 5.579, 1.618], [1.014, 13.019, 10.444], [2.639, 9.023, 6.738], [8.065, 6.87, 7.998], [11.635, 7.708, 9.337], [0.066, 9.887, 13.119], [13.989, 11.854, 1.638], [9.928, 6.157, 3.678], [0.111, 6.37, 7.282], [2.908, 1.623, 5.617], [14.101, 0.617, 6.943], [8.431, 1.092, 2.392], [8.581, 1.931, 12.727], [12.729, 2.36, 14.404], [6.076, 12.246, 1.231], [12.21, 0.039, 9.917], [2.874, 9.998, 1.145], [1.906, 12.69, 6.195], [8.009, 1.533, 5.949], [7.658, 4.513, 0.869], [4.145, 3.996, 10.6], [10.938, 5.258, 0.095], [9.479, 11.359, 0.835], [8.683, 13.804, 8.972], [2.008, 6.831, 11.003], [6.913, 8.396, 1.708], [1.077, 2.36, 12.205], [3.593, 10.491, 11.897], [4.97, 2.382, 3.106], [12.486, 4.53, 11.135], [0.132, 5.824, 13.932], [8.176, 9.913, 9.895], [12.848, 8.04, 1.876], [13.616, 9.735, 5.842], [4.891, 2.143, 13.952], [1.719, 2.683, 1.39], [5.215, 4.187, 7.009], [1.526, 3.309, 8.499], [7.43, 8.96, 5.522], [12.421, 13.369, 13.435], [5.159, 7.274, 13.285], [8.817, 12.763, 5.06], [1.068, 7.091, 3.345], [10.394, 9.812, 3.592], [10.492, 10.84, 7.23], [0.114, 9.513, 9.674], [6.679, 5.87, 4.168], [2.615, 13.62, 2.52], [4.623, 13.157, 9.096], [5.156, 7.901, 9.471]], "Te": [[13.619, 3.823, 4.708], [7.616, 14.531, 14.046], [4.482, 6.994, 5.025], [6.712, 12.872, 12.056], [13.696, 3.118, 7.42], [8.029, 3.055, 9.471], [8.667, 10.521, 13.13], [4.581, 0.078, 11.213]]}}, "run_times": ["melt and quench on a learned NEP in LAMMPS, and an anneal on PET-MAD-S 1.6, 6 runs (98 to 102 atoms): 702 to 766 s each on 4 vCPUs (Intel Xeon).", "r²SCAN+rVV10 relaxation in VASP, 6 runs (98 to 102 atoms): 757 to 1,343 s each on 16 vCPUs (AMD EPYC, Intel Xeon).", "r²SCAN response to a field in VASP, 3 runs (98 to 102 atoms): 1,241 to 2,827 s each on 16 vCPUs (AMD EPYC, Intel Xeon).", "r²SCAN+rVV10 force constants in VASP, 3 runs (98 to 102 atoms): 472 to 1,036 s each on 16 vCPUs (AMD EPYC).", "r²SCAN+rVV10 elastic constants in VASP, 6 runs (98 to 102 atoms): 633 to 1,860 s each on 16 vCPUs (AMD EPYC, Intel Xeon).", "HSE06 levels in VASP, 4 runs (98 to 102 atoms): 193 to 251 s each on 16 vCPUs (AMD EPYC, Intel Xeon).", "r²SCAN optical spectrum in VASP, 4 runs (98 to 102 atoms): 453 to 762 s each on 16 vCPUs (AMD EPYC, Intel Xeon).", "r²SCAN response to a field in VASP, with no result: 4,746 s on 16 vCPUs (Intel Xeon)."]}